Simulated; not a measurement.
{"formula": "NbMnRuZn", "space_group": "F-43m", "property": "magnetic moments under pressure", "method": {"name": "r²SCAN, from cells of slightly less and more volume with the shape and atoms relaxed, at 0 K", "program": "dft", "known_error": "In our tests of r²SCAN on three strongly magnetic metals, the net moment's fall with pressure was within 12% of the measured one in two of them, but three times too small in YFe₂, and in 29 crystals whose d ln m/d ln V was 1 or more, another meta-GGA found no magnetic order in half, and typically differed by a factor of two in the rest."}, "notes": ["The remaining notes are on the crystal's structure and ground state.", "r²SCAN can give a metal moments that are too large, or that the real one lacks, and can choose the wrong order."], "caution": "The crystal's structure or ground state is in some doubt; see the notes after the results.", "values": {"log_moment_slope_with_log_volume": 0.97, "hydrostatic_bulk_modulus_GPa": 169}, "structure": {"cell": {"a": 6.158}, "sites": [["Nb", "4a", 0, 0, 0], ["Mn", "4c", 0.25, 0.25, 0.25], ["Ru", "4d", 0.75, 0.75, 0.75], ["Zn", "4b", 0.5, 0.5, 0.5]], "relaxed_in": "r²SCAN", "starting_structure": "a calculated one from the Open Quantum Materials Database"}, "ground_state": {"method": "r²SCAN", "program": "dft", "energy_above_hull_meV_per_atom": 51, "magnetic_order": "antiferromagnetic"}, "notes_on_the_results": {"notes": ["With 2% less and more volume (steps of 0.02 in ln V), and the shape and atoms relaxed, in the same magnetic order, the pressure changes by +3.52 and −3.23 GPa, which is a bulk modulus of 169 GPa.", "The integral of the spin density's size, which is 1.06 μB per atom, changes by −2.00% when squeezed and by +1.87% when stretched, so d ln m/d ln V is 0.97.", "The remaining notes are on the crystal's structure and ground state.", "In its magnetic order, a distortion strains the crystal by up to 0.5% and shifts atoms by up to 0.02 Å, which is averaged out in the structure that is given."]}, "run_times": {"this_property": ["r²SCAN relaxation in a fixed cell, 5 runs (8 atoms, 864 k-points, spin-polarised): from 18 s (1 step) to 39 s (4 steps) on 16 vCPUs (Intel Xeon), summing to 2.1 min."]}}